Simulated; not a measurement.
{"series": "On ZnF₂(110), SiL₄ hands one L to one Zn atom, and leaves with one of the surface's halogen atoms", "what_changes": "the ligand L", "about": "These values are gathered from the members' own records, and the series may have further members that aren't given here. A pair of members is compared in the methods that have both. The methods disagree on it if two put it in opposite orders, each by more than any stated margin, and it's otherwise too close to tell if one is within that margin. Signs are counted likewise. A percentage is null where the mean size is within the margin. Agreement between methods doesn't show that they're right.", "quantities": [{"quantity": "the barrier from the lowest earlier minimum on the surface to the saddle, in eV", "methods_and_checks": ["A model of a step in thermal atomic layer etching. Materials and reagents are varied systematically, so this pair needn't be a known or workable etch. A star marks what is bound to the surface. Each gas is the one written molecule, though some would condense or form dimers, as those of Al and Ga do strongly. Plane-wave PAW DFT on slabs in the DFT code, with no zero-point terms. A learned potential proposed the structures, r²SCAN+rVV10 converged them, and any other method is a single point on those. This sort missed our check against the temperatures at which chlorosilanes begin to exchange Cl for F on fluoride powders, which tests only an order. Over 14 cases, the path's highest point over the free reagent in r²SCAN+rVV10 put 16 of 22 like pairs (73%) in the measured order, where the mark was 75% and chance gives 50%. No other reagent or sort of surface was tested. Si(CH₃)₄, which doesn't react, lay above SiCl₄ on 5 of the 5 fluorides that have both values, where the mark was 5 of 6. No single step's measured barrier was found. RPBE has no dispersion term, so can put a state that dispersion binds, as it does a large adsorbed molecule, far too high. The methods' agreement is therefore also counted without it. A search with twice the effort and another seed led DFT to a highest saddle or a product over 0.1 eV lower in 8 of 28 repeated cases (by up to 1.19 eV), and to another sort of outcome in 3. On bare oxides alone, it found a lower one in 4 of 7. "], "members": [{"member": "Br", "note": "F* + SiBr₄ → Br* + SiFBr₃. Si goes to a bridging F that isn't bonded to that Zn atom.", "r²SCAN+rVV10": 0.7, "HSE06-D3(BJ)": 0.69, "rev-vdW-DF2": 0.63, "RPBE": 0.69, "ωB97M-V": 0.63}, {"member": "CH₃", "note": "F* + Si(CH₃)₄ → CH₃* + SiF(CH₃)₃. Si goes to a bridging F that isn't bonded to that Zn atom.", "r²SCAN+rVV10": 1.79, "HSE06-D3(BJ)": 1.87, "rev-vdW-DF2": 1.6, "RPBE": 1.7, "ωB97M-V": 1.75}, {"member": "Cl", "note": "F* + SiCl₄ → Cl* + SiFCl₃. Si goes to a bridging F that isn't bonded to that Zn atom.", "r²SCAN+rVV10": 0.66, "HSE06-D3(BJ)": 0.65, "rev-vdW-DF2": 0.61, "RPBE": 0.67, "ωB97M-V": 0.6}], "agreement": {"margin": 0.03, "all methods but RPBE": {"on_each_member's_sign": {"agree": 3, "disagree": 0}, "on_each_pair's_order": {"agree": 2, "disagree": 0, "too_close_to_tell": 1}}, "all methods": {"on_each_member's_sign": {"agree": 3, "disagree": 0}, "on_each_pair's_order": {"agree": 2, "disagree": 0, "too_close_to_tell": 1}}, "HSE06-D3(BJ) against r²SCAN+rVV10": {"on_each_member's_sign": {"agree": 3, "disagree": 0}, "on_each_pair's_order": {"agree": 3, "disagree": 0}, "mean_difference": 0.02, "mean_absolute_difference_as_percent_of_the_mean_size": 3.2, "mean_absolute_difference_in_changes_between_members_as_percent_of_their_mean_size": 8.0}, "rev-vdW-DF2 against r²SCAN+rVV10": {"on_each_member's_sign": {"agree": 3, "disagree": 0}, "on_each_pair's_order": {"agree": 2, "disagree": 0, "too_close_to_tell": 1}, "mean_difference": -0.103, "mean_absolute_difference_as_percent_of_the_mean_size": 9.8, "mean_absolute_difference_in_changes_between_members_as_percent_of_their_mean_size": 12.4}, "ωB97M-V against r²SCAN+rVV10": {"on_each_member's_sign": {"agree": 3, "disagree": 0}, "on_each_pair's_order": {"agree": 2, "disagree": 0, "too_close_to_tell": 1}, "mean_difference": -0.0567, "mean_absolute_difference_as_percent_of_the_mean_size": 5.4, "mean_absolute_difference_in_changes_between_members_as_percent_of_their_mean_size": 2.7}, "RPBE against r²SCAN+rVV10": {"on_each_member's_sign": {"agree": 3, "disagree": 0}, "on_each_pair's_order": {"agree": 2, "disagree": 0, "too_close_to_tell": 1}, "mean_difference": -0.03, "mean_absolute_difference_as_percent_of_the_mean_size": 3.5, "mean_absolute_difference_in_changes_between_members_as_percent_of_their_mean_size": 8.8}}}, {"quantity": "the largest rise on the whole way from the reactants to the products, any desorption included, in eV", "methods_and_checks": ["A model of a step in thermal atomic layer etching. Materials and reagents are varied systematically, so this pair needn't be a known or workable etch. A star marks what is bound to the surface. Each gas is the one written molecule, though some would condense or form dimers, as those of Al and Ga do strongly. Plane-wave PAW DFT on slabs in the DFT code, with no zero-point terms. A learned potential proposed the structures, r²SCAN+rVV10 converged them, and any other method is a single point on those. This sort missed our check against the temperatures at which chlorosilanes begin to exchange Cl for F on fluoride powders, which tests only an order. Over 14 cases, the path's highest point over the free reagent in r²SCAN+rVV10 put 16 of 22 like pairs (73%) in the measured order, where the mark was 75% and chance gives 50%. No other reagent or sort of surface was tested. Si(CH₃)₄, which doesn't react, lay above SiCl₄ on 5 of the 5 fluorides that have both values, where the mark was 5 of 6. No single step's measured barrier was found. RPBE has no dispersion term, so can put a state that dispersion binds, as it does a large adsorbed molecule, far too high. The methods' agreement is therefore also counted without it. A search with twice the effort and another seed led DFT to a highest saddle or a product over 0.1 eV lower in 8 of 28 repeated cases (by up to 1.19 eV), and to another sort of outcome in 3. On bare oxides alone, it found a lower one in 4 of 7. "], "members": [{"member": "Br", "note": "F* + SiBr₄ → Br* + SiFBr₃. Si goes to a bridging F that isn't bonded to that Zn atom. In r²SCAN+rVV10 it is the leaving molecule's desorption (with any later settling of the surface), after the exchange, from the most strongly bound state that a separate search found, into which no path was calculated. Along the path alone it's 0.70 eV.", "r²SCAN+rVV10": 0.9, "HSE06-D3(BJ)": 0.86, "rev-vdW-DF2": 0.65, "RPBE": 1.05, "ωB97M-V": 0.84}, {"member": "CH₃", "note": "F* + Si(CH₃)₄ → CH₃* + SiF(CH₃)₃. Si goes to a bridging F that isn't bonded to that Zn atom.", "r²SCAN+rVV10": 1.79, "HSE06-D3(BJ)": 1.87, "rev-vdW-DF2": 1.6, "RPBE": 2.02, "ωB97M-V": 1.75}, {"member": "Cl", "note": "F* + SiCl₄ → Cl* + SiFCl₃. Si goes to a bridging F that isn't bonded to that Zn atom. In r²SCAN+rVV10 it is the leaving molecule's desorption (with any later settling of the surface), after the exchange, from the most strongly bound state that a separate search found, into which no path was calculated. Along the path alone it's 0.66 eV.", "r²SCAN+rVV10": 0.89, "HSE06-D3(BJ)": 0.85, "rev-vdW-DF2": 0.61, "RPBE": 1.04, "ωB97M-V": 0.79}], "agreement": {"margin": 0.03, "all methods but RPBE": {"on_each_member's_sign": {"agree": 3, "disagree": 0}, "on_each_pair's_order": {"agree": 2, "disagree": 0, "too_close_to_tell": 1}}, "all methods": {"on_each_member's_sign": {"agree": 3, "disagree": 0}, "on_each_pair's_order": {"agree": 2, "disagree": 0, "too_close_to_tell": 1}}, "HSE06-D3(BJ) against r²SCAN+rVV10": {"on_each_member's_sign": {"agree": 3, "disagree": 0}, "on_each_pair's_order": {"agree": 2, "disagree": 0, "too_close_to_tell": 1}, "mean_difference": 0.0, "mean_absolute_difference_as_percent_of_the_mean_size": 4.5, "mean_absolute_difference_in_changes_between_members_as_percent_of_their_mean_size": 13.3}, "rev-vdW-DF2 against r²SCAN+rVV10": {"on_each_member's_sign": {"agree": 3, "disagree": 0}, "on_each_pair's_order": {"agree": 2, "disagree": 0, "too_close_to_tell": 1}, "mean_difference": -0.24, "mean_absolute_difference_as_percent_of_the_mean_size": 20.1, "mean_absolute_difference_in_changes_between_members_as_percent_of_their_mean_size": 10.0}, "ωB97M-V against r²SCAN+rVV10": {"on_each_member's_sign": {"agree": 3, "disagree": 0}, "on_each_pair's_order": {"agree": 2, "disagree": 0, "too_close_to_tell": 1}, "mean_difference": -0.0667, "mean_absolute_difference_as_percent_of_the_mean_size": 5.6, "mean_absolute_difference_in_changes_between_members_as_percent_of_their_mean_size": 6.7}, "RPBE against r²SCAN+rVV10": {"on_each_member's_sign": {"agree": 3, "disagree": 0}, "on_each_pair's_order": {"agree": 2, "disagree": 0, "too_close_to_tell": 1}, "mean_difference": 0.177, "mean_absolute_difference_as_percent_of_the_mean_size": 14.8, "mean_absolute_difference_in_changes_between_members_as_percent_of_their_mean_size": 8.9}}}, {"quantity": "the saddle's energy from the gas, in eV", "methods_and_checks": ["A model of a step in thermal atomic layer etching. Materials and reagents are varied systematically, so this pair needn't be a known or workable etch. A star marks what is bound to the surface. Each gas is the one written molecule, though some would condense or form dimers, as those of Al and Ga do strongly. Plane-wave PAW DFT on slabs in the DFT code, with no zero-point terms. A learned potential proposed the structures, r²SCAN+rVV10 converged them, and any other method is a single point on those. This sort missed our check against the temperatures at which chlorosilanes begin to exchange Cl for F on fluoride powders, which tests only an order. Over 14 cases, the path's highest point over the free reagent in r²SCAN+rVV10 put 16 of 22 like pairs (73%) in the measured order, where the mark was 75% and chance gives 50%. No other reagent or sort of surface was tested. Si(CH₃)₄, which doesn't react, lay above SiCl₄ on 5 of the 5 fluorides that have both values, where the mark was 5 of 6. No single step's measured barrier was found. RPBE has no dispersion term, so can put a state that dispersion binds, as it does a large adsorbed molecule, far too high. The methods' agreement is therefore also counted without it. A search with twice the effort and another seed led DFT to a highest saddle or a product over 0.1 eV lower in 8 of 28 repeated cases (by up to 1.19 eV), and to another sort of outcome in 3. On bare oxides alone, it found a lower one in 4 of 7. "], "members": [{"member": "Br", "note": "F* + SiBr₄ → Br* + SiFBr₃. Si goes to a bridging F that isn't bonded to that Zn atom.", "r²SCAN+rVV10": -0.25, "HSE06-D3(BJ)": -0.23, "rev-vdW-DF2": -0.08, "RPBE": 1.05, "ωB97M-V": -0.23}, {"member": "CH₃", "note": "F* + Si(CH₃)₄ → CH₃* + SiF(CH₃)₃. Si goes to a bridging F that isn't bonded to that Zn atom.", "r²SCAN+rVV10": 0.78, "HSE06-D3(BJ)": 0.97, "rev-vdW-DF2": 0.86, "RPBE": 2.02, "ωB97M-V": 0.84}, {"member": "Cl", "note": "F* + SiCl₄ → Cl* + SiFCl₃. Si goes to a bridging F that isn't bonded to that Zn atom.", "r²SCAN+rVV10": -0.17, "HSE06-D3(BJ)": -0.11, "rev-vdW-DF2": 0.0, "RPBE": 1.04, "ωB97M-V": -0.16}], "agreement": {"margin": 0.03, "all methods but RPBE": {"on_each_member's_sign": {"agree": 2, "disagree": 0, "too_close_to_tell": 1}, "on_each_pair's_order": {"agree": 3, "disagree": 0}}, "all methods": {"on_each_member's_sign": {"agree": 1, "disagree": 2}, "on_each_pair's_order": {"agree": 2, "disagree": 0, "too_close_to_tell": 1}}, "HSE06-D3(BJ) against r²SCAN+rVV10": {"on_each_member's_sign": {"agree": 3, "disagree": 0}, "on_each_pair's_order": {"agree": 3, "disagree": 0}, "mean_difference": 0.09, "mean_absolute_difference_as_percent_of_the_mean_size": 22.5, "mean_absolute_difference_in_changes_between_members_as_percent_of_their_mean_size": 16.5}, "rev-vdW-DF2 against r²SCAN+rVV10": {"on_each_member's_sign": {"agree": 2, "disagree": 0, "too_close_to_tell": 1}, "on_each_pair's_order": {"agree": 3, "disagree": 0}, "mean_difference": 0.14, "mean_absolute_difference_as_percent_of_the_mean_size": 35.0, "mean_absolute_difference_in_changes_between_members_as_percent_of_their_mean_size": 8.7}, "ωB97M-V against r²SCAN+rVV10": {"on_each_member's_sign": {"agree": 3, "disagree": 0}, "on_each_pair's_order": {"agree": 3, "disagree": 0}, "mean_difference": 0.03, "mean_absolute_difference_as_percent_of_the_mean_size": 7.5, "mean_absolute_difference_in_changes_between_members_as_percent_of_their_mean_size": 4.9}, "RPBE against r²SCAN+rVV10": {"on_each_member's_sign": {"agree": 1, "disagree": 2}, "on_each_pair's_order": {"agree": 2, "disagree": 0, "too_close_to_tell": 1}, "mean_difference": 1.25, "mean_absolute_difference_as_percent_of_the_mean_size": 312.5, "mean_absolute_difference_in_changes_between_members_as_percent_of_their_mean_size": 8.7}}}, {"quantity": "the adsorption energy, in eV", "methods_and_checks": ["A model of a step in thermal atomic layer etching. Materials and reagents are varied systematically, so this pair needn't be a known or workable etch. A star marks what is bound to the surface. Each gas is the one written molecule, though some would condense or form dimers, as those of Al and Ga do strongly. Plane-wave PAW DFT on slabs in the DFT code, with no zero-point terms. A learned potential proposed the structures, r²SCAN+rVV10 converged them, and any other method is a single point on those. This sort missed our check against the temperatures at which chlorosilanes begin to exchange Cl for F on fluoride powders, which tests only an order. Over 14 cases, the path's highest point over the free reagent in r²SCAN+rVV10 put 16 of 22 like pairs (73%) in the measured order, where the mark was 75% and chance gives 50%. No other reagent or sort of surface was tested. Si(CH₃)₄, which doesn't react, lay above SiCl₄ on 5 of the 5 fluorides that have both values, where the mark was 5 of 6. No single step's measured barrier was found. RPBE has no dispersion term, so can put a state that dispersion binds, as it does a large adsorbed molecule, far too high. The methods' agreement is therefore also counted without it. A search with twice the effort and another seed led DFT to a highest saddle or a product over 0.1 eV lower in 8 of 28 repeated cases (by up to 1.19 eV), and to another sort of outcome in 3. On bare oxides alone, it found a lower one in 4 of 7. "], "members": [{"member": "Br", "note": "F* + SiBr₄ → Br* + SiFBr₃.", "r²SCAN+rVV10": -0.94, "HSE06-D3(BJ)": -0.92, "rev-vdW-DF2": -0.71, "RPBE": 0.36, "ωB97M-V": -0.86}, {"member": "CH₃", "note": "F* + Si(CH₃)₄ → CH₃* + SiF(CH₃)₃.", "r²SCAN+rVV10": -1.01, "HSE06-D3(BJ)": -0.9, "rev-vdW-DF2": -0.74, "RPBE": 0.31, "ωB97M-V": -0.91}, {"member": "Cl", "note": "F* + SiCl₄ → Cl* + SiFCl₃.", "r²SCAN+rVV10": -0.83, "HSE06-D3(BJ)": -0.76, "rev-vdW-DF2": -0.61, "RPBE": 0.37, "ωB97M-V": -0.76}], "agreement": {"margin": 0.03, "all methods but RPBE": {"on_each_member's_sign": {"agree": 3, "disagree": 0}, "on_each_pair's_order": {"agree": 2, "disagree": 0, "too_close_to_tell": 1}}, "all methods": {"on_each_member's_sign": {"agree": 0, "disagree": 3}, "on_each_pair's_order": {"agree": 1, "disagree": 0, "too_close_to_tell": 2}}, "HSE06-D3(BJ) against r²SCAN+rVV10": {"on_each_member's_sign": {"agree": 3, "disagree": 0}, "on_each_pair's_order": {"agree": 2, "disagree": 0, "too_close_to_tell": 1}, "mean_difference": 0.0667, "mean_absolute_difference_as_percent_of_the_mean_size": 7.2, "mean_absolute_difference_in_changes_between_members_as_percent_of_their_mean_size": 50.0}, "rev-vdW-DF2 against r²SCAN+rVV10": {"on_each_member's_sign": {"agree": 3, "disagree": 0}, "on_each_pair's_order": {"agree": 2, "disagree": 0, "too_close_to_tell": 1}, "mean_difference": 0.24, "mean_absolute_difference_as_percent_of_the_mean_size": 25.9, "mean_absolute_difference_in_changes_between_members_as_percent_of_their_mean_size": 27.8}, "ωB97M-V against r²SCAN+rVV10": {"on_each_member's_sign": {"agree": 3, "disagree": 0}, "on_each_pair's_order": {"agree": 3, "disagree": 0}, "mean_difference": 0.0833, "mean_absolute_difference_as_percent_of_the_mean_size": 9.0, "mean_absolute_difference_in_changes_between_members_as_percent_of_their_mean_size": 16.7}, "RPBE against r²SCAN+rVV10": {"on_each_member's_sign": {"agree": 0, "disagree": 3}, "on_each_pair's_order": {"agree": 2, "disagree": 0, "too_close_to_tell": 1}, "mean_difference": 1.27, "mean_absolute_difference_as_percent_of_the_mean_size": 137.4, "mean_absolute_difference_in_changes_between_members_as_percent_of_their_mean_size": 66.7}}}, {"quantity": "the reaction energy, in eV", "methods_and_checks": ["A model of a step in thermal atomic layer etching. Materials and reagents are varied systematically, so this pair needn't be a known or workable etch. A star marks what is bound to the surface. Each gas is the one written molecule, though some would condense or form dimers, as those of Al and Ga do strongly. Plane-wave PAW DFT on slabs in the DFT code, with no zero-point terms. A learned potential proposed the structures, r²SCAN+rVV10 converged them, and any other method is a single point on those. This sort missed our check against the temperatures at which chlorosilanes begin to exchange Cl for F on fluoride powders, which tests only an order. Over 14 cases, the path's highest point over the free reagent in r²SCAN+rVV10 put 16 of 22 like pairs (73%) in the measured order, where the mark was 75% and chance gives 50%. No other reagent or sort of surface was tested. Si(CH₃)₄, which doesn't react, lay above SiCl₄ on 5 of the 5 fluorides that have both values, where the mark was 5 of 6. No single step's measured barrier was found. RPBE has no dispersion term, so can put a state that dispersion binds, as it does a large adsorbed molecule, far too high. The methods' agreement is therefore also counted without it. A search with twice the effort and another seed led DFT to a highest saddle or a product over 0.1 eV lower in 8 of 28 repeated cases (by up to 1.19 eV), and to another sort of outcome in 3. On bare oxides alone, it found a lower one in 4 of 7. "], "members": [{"member": "Br", "note": "F* + SiBr₄ → Br* + SiFBr₃.", "r²SCAN+rVV10": -0.96, "HSE06-D3(BJ)": -0.91, "rev-vdW-DF2": -0.92, "RPBE": -0.65, "ωB97M-V": -0.98}, {"member": "CH₃", "note": "F* + Si(CH₃)₄ → CH₃* + SiF(CH₃)₃. The surface after is in the lowest form that was found with the ligand on that atom, and not the path's own. In that form the metal atom has moved by 1.6 Å, and the value includes that.", "r²SCAN+rVV10": 0.5, "rev-vdW-DF2": 0.15, "RPBE": -0.17, "HSE06-D3(BJ)": 0.37, "ωB97M-V": 0.47}, {"member": "Cl", "note": "F* + SiCl₄ → Cl* + SiFCl₃.", "r²SCAN+rVV10": -0.8, "HSE06-D3(BJ)": -0.73, "rev-vdW-DF2": -0.77, "RPBE": -0.54, "ωB97M-V": -0.81}], "agreement": {"margin": 0.03, "all methods but RPBE": {"on_each_member's_sign": {"agree": 3, "disagree": 0}, "on_each_pair's_order": {"agree": 3, "disagree": 0}}, "all methods": {"on_each_member's_sign": {"agree": 2, "disagree": 1}, "on_each_pair's_order": {"agree": 3, "disagree": 0}}, "HSE06-D3(BJ) against r²SCAN+rVV10": {"on_each_member's_sign": {"agree": 3, "disagree": 0}, "on_each_pair's_order": {"agree": 3, "disagree": 0}, "mean_difference": -0.00333, "mean_absolute_difference_as_percent_of_the_mean_size": 11.1, "mean_absolute_difference_in_changes_between_members_as_percent_of_their_mean_size": 13.7}, "rev-vdW-DF2 against r²SCAN+rVV10": {"on_each_member's_sign": {"agree": 3, "disagree": 0}, "on_each_pair's_order": {"agree": 3, "disagree": 0}, "mean_difference": -0.0933, "mean_absolute_difference_as_percent_of_the_mean_size": 18.6, "mean_absolute_difference_in_changes_between_members_as_percent_of_their_mean_size": 26.7}, "ωB97M-V against r²SCAN+rVV10": {"on_each_member's_sign": {"agree": 3, "disagree": 0}, "on_each_pair's_order": {"agree": 3, "disagree": 0}, "mean_difference": -0.02, "mean_absolute_difference_as_percent_of_the_mean_size": 2.7, "mean_absolute_difference_in_changes_between_members_as_percent_of_their_mean_size": 1.4}, "RPBE against r²SCAN+rVV10": {"on_each_member's_sign": {"agree": 2, "disagree": 1}, "on_each_pair's_order": {"agree": 3, "disagree": 0}, "mean_difference": -0.0333, "mean_absolute_difference_as_percent_of_the_mean_size": 54.9, "mean_absolute_difference_in_changes_between_members_as_percent_of_their_mean_size": 67.1}}}]}